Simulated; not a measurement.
{"series": "recombinative desorption, as the reaction changes (crystal: GaAs; face: (110); cover of the other sites: none; site: two top atoms that face each other across a trough)", "what_changes": "the reaction", "about": "These values are gathered from the members' own records, and the series may have further members that aren't given here. A pair of members is compared in the methods that have both. The methods disagree on it if two put it in opposite orders, each by more than any stated margin, and it's otherwise too close to tell if one is within that margin. Signs are counted likewise. A percentage is null where the mean size is within the margin. Agreement between methods doesn't show that they're right.", "quantities": [{"quantity": "the barrier from the lowest earlier minimum on the surface to the saddle, in eV", "methods_and_checks": ["Plane-wave PAW DFT on slabs in the DFT code, with no zero-point terms. A learned potential proposed the structures, r²SCAN+rVV10 converged them, and any other method is a single point on those. This sort of step missed our check against measurements. Against 6 measured barriers to the desorption of H₂ from Si, Ge and diamond, and of HCl and HBr from Ge, with zero-point terms added and the lowest of our mechanisms for each, r²SCAN+rVV10 was off by 0.33 eV on average (15% of their mean size), and too high in 4. On the same structures the error was 0.34 eV (15%) in HSE06-D3(BJ), 0.43 eV (19%) in rev-vdW-DF2, 0.49 eV (21%) in RPBE. Of 8 differences over 0.3 eV between those cases, r²SCAN+rVV10 had the right sign in 8, and was off by 0.63 eV (39%) on average. Most of the references rest on desorption peaks with an assumed prefactor, and are uncertain by about 15%. The largest misses, on diamond, are each for one mechanism. RPBE has no dispersion term, so can put a state that dispersion binds, as it does a large adsorbed molecule, far too high. The methods' agreement is therefore also counted without it."], "members": [{"member": "CH₃* + H* → CH₄(g), at two top atoms that face each other across a trough (Ga–CH₃ and As–H)", "r²SCAN+rVV10": 1.11, "HSE06-D3(BJ)": 1.17, "rev-vdW-DF2": 1.06, "RPBE": 1.17, "ωB97M-V": 1.44}, {"member": "Cl* + H* → HCl(g), at two top atoms that face each other across a trough (Ga–Cl and As–H)", "note": "No path was found."}, {"member": "C₂H₅* + H* → C₂H₆(g), at two top atoms that face each other across a trough (Ga–C₂H₅ and As–H)", "r²SCAN+rVV10": 1.04, "HSE06-D3(BJ)": 1.09, "rev-vdW-DF2": 0.99, "RPBE": 1.09, "ωB97M-V": 1.37}, {"member": "H* + H* → H₂(g), at two top atoms that face each other across a trough (Ga–H and As–H)", "r²SCAN+rVV10": 0.66, "HSE06-D3(BJ)": 0.73, "rev-vdW-DF2": 0.54, "RPBE": 0.56, "ωB97M-V": 1.02}], "agreement": {"margin": 0.03, "all methods but RPBE": {"on_each_member's_sign": {"agree": 3, "disagree": 0}, "on_each_pair's_order": {"agree": 3, "disagree": 0}}, "all methods": {"on_each_member's_sign": {"agree": 3, "disagree": 0}, "on_each_pair's_order": {"agree": 3, "disagree": 0}}, "HSE06-D3(BJ) against r²SCAN+rVV10": {"on_each_member's_sign": {"agree": 3, "disagree": 0}, "on_each_pair's_order": {"agree": 3, "disagree": 0}, "mean_difference": 0.06, "mean_absolute_difference_as_percent_of_the_mean_size": 6.4, "mean_absolute_difference_in_changes_between_members_as_percent_of_their_mean_size": 4.4}, "rev-vdW-DF2 against r²SCAN+rVV10": {"on_each_member's_sign": {"agree": 3, "disagree": 0}, "on_each_pair's_order": {"agree": 3, "disagree": 0}, "mean_difference": -0.0733, "mean_absolute_difference_as_percent_of_the_mean_size": 7.8, "mean_absolute_difference_in_changes_between_members_as_percent_of_their_mean_size": 15.6}, "ωB97M-V against r²SCAN+rVV10": {"on_each_member's_sign": {"agree": 3, "disagree": 0}, "on_each_pair's_order": {"agree": 3, "disagree": 0}, "mean_difference": 0.34, "mean_absolute_difference_as_percent_of_the_mean_size": 36.3, "mean_absolute_difference_in_changes_between_members_as_percent_of_their_mean_size": 6.7}, "RPBE against r²SCAN+rVV10": {"on_each_member's_sign": {"agree": 3, "disagree": 0}, "on_each_pair's_order": {"agree": 3, "disagree": 0}, "mean_difference": 0.00333, "mean_absolute_difference_as_percent_of_the_mean_size": 7.5, "mean_absolute_difference_in_changes_between_members_as_percent_of_their_mean_size": 35.6}}}, {"quantity": "the largest rise on the whole way from the reactants to the products, any desorption included, in eV", "methods_and_checks": ["Plane-wave PAW DFT on slabs in the DFT code, with no zero-point terms. A learned potential proposed the structures, r²SCAN+rVV10 converged them, and any other method is a single point on those. This sort of step missed our check against measurements. Against 6 measured barriers to the desorption of H₂ from Si, Ge and diamond, and of HCl and HBr from Ge, with zero-point terms added and the lowest of our mechanisms for each, r²SCAN+rVV10 was off by 0.33 eV on average (15% of their mean size), and too high in 4. On the same structures the error was 0.34 eV (15%) in HSE06-D3(BJ), 0.43 eV (19%) in rev-vdW-DF2, 0.49 eV (21%) in RPBE. Of 8 differences over 0.3 eV between those cases, r²SCAN+rVV10 had the right sign in 8, and was off by 0.63 eV (39%) on average. Most of the references rest on desorption peaks with an assumed prefactor, and are uncertain by about 15%. The largest misses, on diamond, are each for one mechanism. RPBE has no dispersion term, so can put a state that dispersion binds, as it does a large adsorbed molecule, far too high. The methods' agreement is therefore also counted without it."], "members": [{"member": "CH₃* + H* → CH₄(g), at two top atoms that face each other across a trough (Ga–CH₃ and As–H)", "r²SCAN+rVV10": 1.11, "HSE06-D3(BJ)": 1.17, "rev-vdW-DF2": 1.06, "RPBE": 1.17, "ωB97M-V": 1.44}, {"member": "Cl* + H* → HCl(g), at two top atoms that face each other across a trough (Ga–Cl and As–H)", "note": "No path was found."}, {"member": "C₂H₅* + H* → C₂H₆(g), at two top atoms that face each other across a trough (Ga–C₂H₅ and As–H)", "r²SCAN+rVV10": 1.04, "HSE06-D3(BJ)": 1.09, "rev-vdW-DF2": 0.99, "RPBE": 1.09, "ωB97M-V": 1.37}, {"member": "H* + H* → H₂(g), at two top atoms that face each other across a trough (Ga–H and As–H)", "r²SCAN+rVV10": 0.66, "HSE06-D3(BJ)": 0.73, "rev-vdW-DF2": 0.54, "RPBE": 0.56, "ωB97M-V": 1.02}], "agreement": {"margin": 0.03, "all methods but RPBE": {"on_each_member's_sign": {"agree": 3, "disagree": 0}, "on_each_pair's_order": {"agree": 3, "disagree": 0}}, "all methods": {"on_each_member's_sign": {"agree": 3, "disagree": 0}, "on_each_pair's_order": {"agree": 3, "disagree": 0}}, "HSE06-D3(BJ) against r²SCAN+rVV10": {"on_each_member's_sign": {"agree": 3, "disagree": 0}, "on_each_pair's_order": {"agree": 3, "disagree": 0}, "mean_difference": 0.06, "mean_absolute_difference_as_percent_of_the_mean_size": 6.4, "mean_absolute_difference_in_changes_between_members_as_percent_of_their_mean_size": 4.4}, "rev-vdW-DF2 against r²SCAN+rVV10": {"on_each_member's_sign": {"agree": 3, "disagree": 0}, "on_each_pair's_order": {"agree": 3, "disagree": 0}, "mean_difference": -0.0733, "mean_absolute_difference_as_percent_of_the_mean_size": 7.8, "mean_absolute_difference_in_changes_between_members_as_percent_of_their_mean_size": 15.6}, "ωB97M-V against r²SCAN+rVV10": {"on_each_member's_sign": {"agree": 3, "disagree": 0}, "on_each_pair's_order": {"agree": 3, "disagree": 0}, "mean_difference": 0.34, "mean_absolute_difference_as_percent_of_the_mean_size": 36.3, "mean_absolute_difference_in_changes_between_members_as_percent_of_their_mean_size": 6.7}, "RPBE against r²SCAN+rVV10": {"on_each_member's_sign": {"agree": 3, "disagree": 0}, "on_each_pair's_order": {"agree": 3, "disagree": 0}, "mean_difference": 0.00333, "mean_absolute_difference_as_percent_of_the_mean_size": 7.5, "mean_absolute_difference_in_changes_between_members_as_percent_of_their_mean_size": 35.6}}}, {"quantity": "the reaction energy, in eV", "methods_and_checks": ["Plane-wave PAW DFT on slabs in the DFT code, with no zero-point terms. A learned potential proposed the structures, r²SCAN+rVV10 converged them, and any other method is a single point on those. This sort of step missed our check against measurements. Against 6 measured barriers to the desorption of H₂ from Si, Ge and diamond, and of HCl and HBr from Ge, with zero-point terms added and the lowest of our mechanisms for each, r²SCAN+rVV10 was off by 0.33 eV on average (15% of their mean size), and too high in 4. On the same structures the error was 0.34 eV (15%) in HSE06-D3(BJ), 0.43 eV (19%) in rev-vdW-DF2, 0.49 eV (21%) in RPBE. Of 8 differences over 0.3 eV between those cases, r²SCAN+rVV10 had the right sign in 8, and was off by 0.63 eV (39%) on average. Most of the references rest on desorption peaks with an assumed prefactor, and are uncertain by about 15%. The largest misses, on diamond, are each for one mechanism. RPBE has no dispersion term, so can put a state that dispersion binds, as it does a large adsorbed molecule, far too high. The methods' agreement is therefore also counted without it."], "members": [{"member": "CH₃* + H* → CH₄(g), at two top atoms that face each other across a trough (Ga–CH₃ and As–H)", "r²SCAN+rVV10": -0.57, "HSE06-D3(BJ)": -0.53, "rev-vdW-DF2": -0.67, "RPBE": -1.08, "ωB97M-V": -0.56}, {"member": "Cl* + H* → HCl(g), at two top atoms that face each other across a trough (Ga–Cl and As–H)", "r²SCAN+rVV10": 1.09, "HSE06-D3(BJ)": 1.11, "rev-vdW-DF2": 0.93, "RPBE": 0.52, "ωB97M-V": 1.07}, {"member": "C₂H₅* + H* → C₂H₆(g), at two top atoms that face each other across a trough (Ga–C₂H₅ and As–H)", "r²SCAN+rVV10": -0.55, "HSE06-D3(BJ)": -0.51, "rev-vdW-DF2": -0.64, "RPBE": -1.17, "ωB97M-V": -0.54}, {"member": "H* + H* → H₂(g), at two top atoms that face each other across a trough (Ga–H and As–H)", "r²SCAN+rVV10": -0.2, "HSE06-D3(BJ)": -0.18, "rev-vdW-DF2": -0.32, "RPBE": -0.5, "ωB97M-V": -0.19}], "agreement": {"margin": 0.03, "all methods but RPBE": {"on_each_member's_sign": {"agree": 4, "disagree": 0}, "on_each_pair's_order": {"agree": 5, "disagree": 0, "too_close_to_tell": 1}}, "all methods": {"on_each_member's_sign": {"agree": 4, "disagree": 0}, "on_each_pair's_order": {"agree": 5, "disagree": 0, "too_close_to_tell": 1}}, "HSE06-D3(BJ) against r²SCAN+rVV10": {"on_each_member's_sign": {"agree": 4, "disagree": 0}, "on_each_pair's_order": {"agree": 5, "disagree": 0, "too_close_to_tell": 1}, "mean_difference": 0.03, "mean_absolute_difference_as_percent_of_the_mean_size": 5.0, "mean_absolute_difference_in_changes_between_members_as_percent_of_their_mean_size": 1.5}, "rev-vdW-DF2 against r²SCAN+rVV10": {"on_each_member's_sign": {"agree": 4, "disagree": 0}, "on_each_pair's_order": {"agree": 5, "disagree": 0, "too_close_to_tell": 1}, "mean_difference": -0.118, "mean_absolute_difference_as_percent_of_the_mean_size": 19.5, "mean_absolute_difference_in_changes_between_members_as_percent_of_their_mean_size": 4.3}, "ωB97M-V against r²SCAN+rVV10": {"on_each_member's_sign": {"agree": 4, "disagree": 0}, "on_each_pair's_order": {"agree": 5, "disagree": 0, "too_close_to_tell": 1}, "mean_difference": 0.0025, "mean_absolute_difference_as_percent_of_the_mean_size": 2.1, "mean_absolute_difference_in_changes_between_members_as_percent_of_their_mean_size": 1.7}, "RPBE against r²SCAN+rVV10": {"on_each_member's_sign": {"agree": 4, "disagree": 0}, "on_each_pair's_order": {"agree": 5, "disagree": 0, "too_close_to_tell": 1}, "mean_difference": -0.5, "mean_absolute_difference_as_percent_of_the_mean_size": 83.0, "mean_absolute_difference_in_changes_between_members_as_percent_of_their_mean_size": 19.1}}}]}